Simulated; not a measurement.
{"formula": "LaY2Mg6", "space_group": "P6/mmm", "property": "optical response and colour of a metal", "method": {"name": "r²SCAN", "program": "dft", "known_error": "In our tests on 21 metals, its reflectance near 633 nm missed the measured one by 4 percentage points in the median, but by 19 to 28 in copper, TiN and AuAl₂, and in an earlier test by 38 in VN."}, "notes": ["The spectrum is that of independent particles, without local fields or spin–orbit coupling. The free electrons' damping isn't calculated, but taken as 0.1 eV. The transitions between bands are smeared by 0.1 eV, and their lifetimes, which would smooth peaks and dips, are left out.", "A reflectance is a flat surface's at normal incidence, and the colour is that of its mirror reflection in daylight. They and ε are means over polarisations. The film is free-standing and has that mean ε, and the sunlight is AM1.5G. The sphere is far smaller than the wavelength, and a value for a range is a mean over photon energy.", "r²SCAN misplaces the f levels of La, so the transitions from or to them are unreliable.", "The lowest plasmon is taken as the first energy at which ε₁ rises through zero with an ε₂ under 2, or under 5 if that zero is sharp. The strongest peak of energy loss can lie far higher. Over 8 eV ε₁ often grazes zero, so the plasmon can be many eV wide, and another zero could have counted. Its energy hasn't been tested against measurement."], "values": {"unscreened_plasma_energy_of_free_electrons_eV": 3.73, "least_unscreened_plasma_energy_over_polarisations_eV": 3.09, "polarisation_of_plasmon_and_onset": "along c", "lowest_plasmon_eV": 11.51, "interband_onset_eV": null, "reflectance_percent": {"450 nm": 63, "550 nm": 65, "633 nm": 66, "650 nm": 66}, "permittivity_at_633_nm": {"ε1": -11, "ε2": 17}, "interband_ε2": {"0.5 eV": 67, "0.75 eV": 57, "1 eV": 45, "1.25 eV": 28, "1.5 eV": 21, "2 eV": 16, "3 eV": 6.6, "5 eV": 4.7}, "plasmonic_quality_−ε1/ε2_at_633_nm": 0.62, "colour_CIELAB": {"L*": 85, "a*": 0, "b*": 2, "C*": 2}, "sunlight_absorbed_by_an_opaque_piece_percent": 34, "daylight_through_a_10_nm_film_percent": 30, "width_of_hyperbolic_range_eV": 0.0, "absorption_of_a_small_sphere_in_water_um2_per_um3": {"400 to 700 nm": 20, "700 to 1350 nm": 5.4}, "mean_interband_ε2_from_800_to_2500_nm": 42}, "structure": {"cell": {"a": 9.124, "c": 3.381}, "sites": [["La", "1a", 0, 0, 0], ["Y", "2c", "1/3", "2/3", 0], ["Mg", "6k", 0.3383, 0, 0.5]], "relaxed_in": "r²SCAN", "starting_structure": "a calculated one from the Alexandria database"}, "ground_state": {"method": "r²SCAN", "program": "dft", "energy_above_hull_meV_per_atom": 41, "magnetic_order": "none"}, "notes_on_the_results": {"notes": ["The free electrons' plasma energy is 3.73 eV (3.1 across c and 4.8 along c). The plasmon is given for light polarised along c, where the crystal conducts best. With the transitions between bands, the lowest plasmon lies at 11.51 eV, where that polarisation's ε₁ rises through zero and ε₂, with the free electrons' part, is 0.10.", "Up to 8 eV, the mean ε₂ of the transitions between bands has a local peak of 6.8 at 3.8 eV. For light polarised along c, the ε₂ of the transitions between bands is already over 1 at 0.3 eV, the lowest energy that is looked at, so no onset is given. A clear window, in which it stays under 1 just above the plasmon, is looked for only where the plasmon lies under 5 eV.", "At 633 nm, by axis, ε is −4.7 + 19i across c and −22 + 13i along c. Depending on the polarisation, it reflects 58% across c and 82% along c, a contrast of 24 points.", "The absorption of a small sphere of it in water has no strong, clear peak between 0.5 and 5 eV, but rises to 109 μm² per μm³ by 5 eV. The sphere's plasmon needs ε₁ near −3.5 and a small ε₂."]}, "run_times": {"this_property": ["r²SCAN single point with independent-particle optics (9 atoms, 325 k-points, 137 bands, k·p interpolation between the k-points): 78 s on 4 vCPUs (AMD EPYC)."]}}